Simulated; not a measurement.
{"formula": "BaMg5Bi4", "space_group": "P-3m1", "property": "point defect", "of": {"defect": "K on Ba's site"}, "method": {"name": "DD-RSH-CAM supercell at one k-point, with the atoms held where r²SCAN+rVV10 left them after a search in PBEsol, and corrected for its size", "program": "VASP 6.6.1, with our DFT code for the band gap and the permittivities, and pydefect 0.10.1 for the correction", "known_error": "Four deep acceptors' levels were 0.4 to 1.2 eV deeper than measured."}, "notes": ["Charges from +1 to −1 were calculated, in a supercell of 60 atoms whose images lie 9.5 Å apart. There, at one mean-value k-point, away from Γ, VASP relaxed eight defect structures with PBEsol, and then, with r²SCAN+rVV10, the best at each charge that the defect held. A relaxation stops, often at its first step in the second functional, once it is predicted to gain under 4 meV more in the first or 8 meV in the second, and that gain is counted. One that runs out of steps may have up to 50 meV left. The size correction (after Kumagai and Oba) uses a static permittivity of 23 to 24 by axis.", "VASP then ran DD-RSH-CAM on two of the defect's structures and on the perfect cell, with the atoms held. Those are the states that were stable in r²SCAN or might become so, and the hybrid hasn't tested any other charge. The valence-band top is the perfect cell's highest level, moved by r²SCAN's step from its k-point to the true top, and the gap of 0.6 eV is DD-RSH-CAM's by our DFT code. Spin–orbit coupling is left out, and may narrow that gap by up to about 1 eV. DD-RSH-CAM's share of exact exchange falls from 100% at short range to 8% at long range, which is the inverse of the crystal's electronic permittivity, and is half way between at 0.4 Å.", "Only the nearest neighbours are listed, so longer bonds may be left out.", "A shallow level's depth isn't the hybrid's own, since the model takes its mass and permittivity from the study in r²SCAN.", "The remaining notes are on the crystal's structure and ground state.", "Without spin–orbit coupling, the gap in r²SCAN+rVV10 of a compound of Pb, Bi or Po can be far wider than the real one, as it is in PbTe and Bi₂Te₃.", "With spin–orbit coupling a gap in r²SCAN+rVV10 is usually too narrow, so it needn't be nearer the real one than the gap without."], "caution": "Some of these results are doubtful; see the notes after them.", "values": {"host_band_gap_eV": 0.56, "stable_charges": [0, -1], "transition_levels": [{"charges": "0/-1", "above_valence_band_eV": 0.0, "below_conduction_band_eV": 0.56, "kind": "shallow acceptor"}]}, "structure": {"cell": {"a": 4.756, "c": 15.643}, "sites": [["Ba", "1a", 0, 0, 0], ["Mg", "1b", 0, 0, 0.5], ["Mg", "2d", "1/3", "2/3", 0.2048], ["Mg", "2d", "1/3", "2/3", 0.67], ["Bi", "2d", "1/3", "2/3", 0.3962], ["Bi", "2d", "1/3", "2/3", 0.8581]], "relaxed_in": "r²SCAN+rVV10", "starting_structure": "a calculated one, made by putting other elements into a structure from the Materials Project or the Crystallography Open Database and relaxing it with the learned potential PET-OMat"}, "ground_state": {"method": "r²SCAN+rVV10", "program": "our DFT code", "energy_above_hull_meV_per_atom": 7, "magnetic_order": "none"}, "notes_on_the_results": {"notes": ["As the Fermi level rises through the gap, the defect's charge goes from 0 to −1. (0/−1) is shallow: no deeper state of its hole was found, and a hydrogen-like model with a calculated band mass of 0.3 free-electron masses binds it by under 0.01 eV. No positive state was found to be stable in the gap.", "Counting from the valence-band top, the study from r²SCAN+rVV10's energies, in HSE06's gap of 0.6 eV, has (0/−1) shallow, under 0.01 eV from the valence-band top by a hydrogen-like model.", "At a charge of −1, it has 6 Bi at 3.53 Å and 6 Mg at 4.20 Å, where Ba had 6 Bi at 3.53 Å and 6 Mg at 4.22 Å.", "In DD-RSH-CAM some of the charge is in a band at a charge of 0, so that state is left out.", "These further numbers aren't settled. A state at a charge of 0 isn't counted, since some of the charge is in a band. If it is counted, then by DD-RSH-CAM's own states, at 0 and −1, (0/−1) lies 0.09 eV inside the valence band. The energy of so spread a hole depends on the cell. At its one k-point, the perfect crystal's highest filled level lies 0.30 eV below the valence-band top, and the hole gains up to 0.12 eV by exchange with itself."]}, "run_times": {"this_property": ["Our DFT code, r²SCAN DFPT permittivity and Born charges with their ground state (10 atoms, 144 k-points, 1,125-point k-mesh for the density and further k-points of its own for the field's response): 2.3 min on 16 vCPUs (AMD EPYC).", "Our DFT code, RPA@r²SCAN dielectric matrix at one q-point with its ground state (10 atoms, 4 k-points, 1,278 empty bands, 150 eV screening cutoff): 35 s on 16 vCPUs (Intel Xeon).", "Our DFT code, DD-RSH-CAM single point (10 atoms, 72 k-points): 86 s on 16 vCPUs (Intel Xeon).", "Our DFT code, DD-RSH-CAM's screened stand-in single point with band energies (10 atoms, 72 k-points, bands at 1 k-point): 81 s on 16 vCPUs (AMD EPYC).", "Our DFT code, r²SCAN single point, 2 runs (10 atoms): 6 s (36 k-points) and 8 s (144 k-points) on 4 vCPUs (AMD EPYC).", "Our DFT code, r²SCAN single point with band energies (10 atoms, 98 k-points, bands at 76 k-points): 11 s on 16 vCPUs (AMD EPYC).", "Our DFT code, r²SCAN single point with band energies, 3 runs (10 atoms, 98 k-points): from 8 s (bands at 5 k-points) to 12 s (bands at 26 k-points) on 4 vCPUs (AMD EPYC), summing to 31 s.", "Our DFT code, HSE06 single point with band energies (10 atoms, 72 k-points, bands at 1 k-point): 69 s on 16 vCPUs (AMD EPYC).", "Our DFT code, r²SCAN single point with band energies (10 atoms, 72 k-points, bands at 4 k-points): 5 s on 4 vCPUs (AMD EPYC).", "Our DFT code, r²SCAN DFPT Γ-point phonons, permittivity and Born charges with their ground state (10 atoms, 144 k-points, 1,125-point k-mesh for the density and further k-points of its own for the field's response): 2.6 min on 16 vCPUs (AMD EPYC).", "pydefect, finite-size charge corrections, 8 runs: 2 to 3 s each on 4 vCPUs, summing to 22 s.", "Its runs, timed or not, include those on the perfect crystal, and the semilocal search for the defect's structures."]}}